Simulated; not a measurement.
{"formula": "Mn(OH)F", "space_group": "R3m", "property": "band gap", "method": {"name": "HSE06, without phonons or spin–orbit coupling", "program": "dft"}, "notes": ["Whether the gap is direct is judged in the zone of the magnetic cell, which is 4 times as large as the crystal's primitive cell and folds its bands.", "Excitations within a partly filled d shell can absorb light far below this gap.", "The remaining notes are on the crystal's structure and ground state.", "r²SCAN+U+rVV10 can choose the wrong magnetic order, or give one to a crystal that really has none."], "caution": "The crystal's structure or ground state is in some doubt; see the notes after the results.", "structure": {"cell": {"a": 3.293, "c": 14.315}, "sites": [["Mn", "3a", 0, 0, 0], ["O", "3a", 0, 0, 0.3977], ["H", "3a", 0, 0, 0.4659], ["F", "3a", 0, 0, 0.5851]], "relaxed_in": "r²SCAN+U+rVV10 (U = 1.7 eV on Mn)", "starting_structure": "a calculated one from the Alexandria database"}, "values": {"band_gap_eV": 4.02, "gap_type": "indirect, but nearly direct", "least_direct_gap_eV": 4.04, "sizes_of_the_largest_moments_within_atomic_spheres_μB": {"Mn": 4.23}}, "ground_state": {"method": "r²SCAN+U+rVV10", "program": "dft", "energy_above_hull_meV_per_atom": 25, "band_gap_eV": 2.81, "magnetic_order": "antiferromagnetic"}, "notes_on_the_results": {"notes": ["The remaining notes are on the crystal's structure and ground state.", "The crystal's relaxation began in space group Cm with 4 atoms in the primitive cell, and ended within 0.03 Å of the higher symmetry of space group R3m.", "The crystal lies 25 meV per atom above another structure of this formula, one from our own calculations in space group Pmn2_1.", "In its magnetic order, a distortion shifts atoms by up to 0.01 Å, which is averaged out in the structure that is given."], "on_the_method": {"known_error": "We have no test on such salts of divalent manganese, and in our tests on ten ionic halides without moments, to which it gave 4 to 6 eV, HSE06 was 1.1 to 2.6 eV narrower than the measured band gap."}}, "run_times": {"this_property": ["HSE06 single point with band energies (16 atoms, 48 k-points, bands at 5 k-points, spin-polarised): 3.8 min on 16 vCPUs (Intel Xeon)."]}}